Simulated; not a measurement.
{"formula": "AgAsSeO6", "space_group": "P312", "property": "electric field gradients and quadrupole couplings", "method": {"name": "r²SCAN", "program": "dft", "known_error": "In our tests on 74 crystals, 83 quadrupole couplings of various elements lay typically 10% from the measured ones, and within 25% four times in five, though small ones can be far off."}, "notes": ["The gradients are for atoms at rest. Vzz is the tensor's principal value of largest size. A coupling is the size of eQVzz/h, for the isotope's tabulated quadrupole moment Q (Stone, IAEA, INDC(NDS)-0833, 2021).", "The remaining notes are on the crystal's structure and ground state.", "r²SCAN puts Cu's and Ag's filled d levels too high, so such a compound's gap is typically 0.8 to 1.5 eV too narrow, and can close."], "caution": "Some of these results are doubtful; see the notes after them.", "structure": {"cell": {"a": 4.823, "c": 5.36}, "sites": [["Ag", "1a", 0, 0, 0], ["As", "1d", "1/3", "2/3", 0.5], ["Se", "1f", "2/3", "1/3", 0.5], ["O", "6l", 0.38, 0.0044, 0.3081]], "relaxed_in": "r²SCAN", "starting_structure": "a calculated one from the Alexandria database"}, "values": {"sites": {"Ag": {"Vzz_1e21_V_per_m2": -5.34, "asymmetry": 0.0}, "As": {"Vzz_1e21_V_per_m2": 1.83, "asymmetry": 0.0, "Vzz_axis": "along c", "isotope": "75As", "quadrupole_coupling_size_MHz": 13.7, "highest_NQR_line_MHz": 6.87}, "Se": {"Vzz_1e21_V_per_m2": 1.59, "asymmetry": 0.0}, "O": {"Vzz_1e21_V_per_m2": -14.5, "asymmetry": 0.91, "isotope": "17O", "quadrupole_coupling_size_MHz": 8.95, "highest_NQR_line_MHz": 2.4}}}, "ground_state": {"method": "r²SCAN", "program": "dft", "energy_above_hull_meV_per_atom": 42, "magnetic_order": "none"}, "notes_on_the_results": {"notes": ["By Löwdin's projections, As's p orbital along the axis of Vzz holds 0.64 electrons, and the two across it 0.66 each on average. These counts move charge from anions to cations, so they compare only between sites with like neighbours, and to about 0.03 electron. In our tests an imbalance of under 0.2 electron followed the gradient poorly.", "Where the asymmetry is near 1, Vzz's sign and axis say little."]}, "run_times": {"this_property": ["r²SCAN single point with electric field gradients (9 atoms, 448 k-points): 14 s on 4 vCPUs (AMD EPYC).", "r²SCAN single point (9 atoms, 448 k-points): 12 s on 4 vCPUs (AMD EPYC).", "Together these used 1.7 vCPU-minutes."]}}